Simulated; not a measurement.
{"formula": "Na2CdSnSe2S2", "space_group": "C2", "property": "orbital make-up of the electronic states", "method": {"name": "r²SCAN+rVV10, with Löwdin's projections of the states", "program": "our DFT code", "known_error": "In our tests on 61 crystals, our DFT code and VASP agreed within 0.05 eV on a centre and 1 point on a share nine times in ten, but another choice of orbitals often changes a share by 10 to 60% of itself, and typically moves a centre by 0.1 eV, or by 0.3 for an early metal's d and 0.7 for a metal's p."}, "notes": ["Our DFT code projects the states on free atoms' orbitals, made orthogonal by Löwdin's method, and our own script averages over energy, so counts and shares are approximate.", "A shell's centre is the mean energy of the middle 80% of its filled states, over all its element's atoms, and its marks are the means around their 10% and 90% points. Its count includes its share of the bonds, so a formally empty shell has one too.", "In our tests against measurement (in arXiv:1505.05245 and arXiv:2007.11150), r²SCAN put the d states of Zn and Cd 1.6 to 3.2 eV too high.", "Energies are from the valence-band top, and states are counted down to −17 eV. A shell may have gaps between its marks, so its centre is a mean and needn't be a level. Weight in a distant band can pull a mark far out, and the centre too.", "The shares of the highest filled and the lowest empty state are means over any states that are degenerate with them. Those within 0.3 eV can differ, since a flatter band nearby can outweigh that state.", "The rest of the states lies in shells that aren't named, such as most elements' outer s, or in no orbital, as between the atoms. At the lowest empty state it is so large that the named shells are a poor description. Most metals' empty p shells aren't projected on, so their neighbours' counts and shares take in part of that weight.", "These states are calculated without spin–orbit coupling, which would split Se 4p and Sn 5p.", "The remaining notes are on the crystal's structure and ground state.", "The gap in r²SCAN+rVV10 is typically 20 to 30% too narrow, by our tests."], "caution": "The crystal's structure or ground state is in some doubt; see the notes after the results.", "values": {"filled_shells": {"Cd 4d": {"electrons_per_atom": 10.0, "centre_eV": -7.63, "lower_mark_eV": -7.8, "upper_mark_eV": -7.4}, "Sn 5s": {"electrons_per_atom": 1.2, "centre_eV": -7.86, "lower_mark_eV": -12.9, "upper_mark_eV": -5.8}, "Sn 5p": {"electrons_per_atom": 2.0, "centre_eV": null, "lower_mark_eV": null, "upper_mark_eV": -1.9}, "Se 4p": {"electrons_per_atom": 4.9, "centre_eV": -1.52, "lower_mark_eV": -4.1, "upper_mark_eV": -0.3}, "S 3p": {"electrons_per_atom": 4.9, "centre_eV": -1.89, "lower_mark_eV": -4.3, "upper_mark_eV": -0.5}}, "shares_within_0.3_eV_of_the_valence_band_top_percent": {"Se 4p": 62, "S 3p": 33, "Cd 4d": 3, "the rest": 2}, "shares_within_0.3_eV_of_the_conduction_band_bottom_percent": {"Se 4p": 34, "Sn 5s": 26, "S 3p": 12, "Sn 5p": 9, "the rest": 19}, "shares_of_the_highest_filled_state_percent": {"S 3p": 50, "Se 4p": 44, "Cd 4d": 4, "the rest": 2}, "shares_of_the_lowest_empty_state_percent": {"Se 4p": 26, "Sn 5s": 17, "S 3p": 7, "Sn 5p": 3, "the rest": 47}}, "structure": {"cell": {"a": 8.582, "b": 8.531, "c": 6.788, "beta": 128.41}, "sites": [["Na", "2a", 0, 0, 0], ["Na", "2b", 0, 0.2027, 0.5], ["Cd", "2a", 0, 0.458, 0], ["Sn", "2b", 0, 0.6536, 0.5], ["Se", "4c", 0.2189, 0.7623, 0.9426], ["S", "4c", 0.2161, 0.4888, 0.4759]], "relaxed_in": "r²SCAN+rVV10", "starting_structure": "a calculated one from the Open Quantum Materials Database"}, "ground_state": {"method": "r²SCAN+rVV10", "program": "our DFT code", "energy_above_hull_meV_per_atom": 36, "magnetic_order": "none"}, "notes_on_the_results": {"notes": ["Part of Sn 5p lies far down, among the s bands, which pull its lower mark down to −12.0 eV, and can pull its centre too, which comes out at −5.28 eV, so neither is given as a value.", "The remaining notes are on the crystal's structure and ground state.", "The crystal's relaxation moved far from the starting structure."]}, "run_times": {"this_property": ["Our DFT code, r²SCAN+rVV10 single point with density of states (8 atoms, 5×5×5 k-mesh, 11×11×11 k-mesh for the density of states): 67 s on 16 vCPUs (Intel Xeon)."]}}